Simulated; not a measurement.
{"formula": "Hf3Pd2Pt", "space_group": "P2_1/m", "property": "relaxed structure and formation energy", "method": {"name": "r²SCAN", "program": "dft", "known_error": "On alloys and other crystals with few anions or none in our tests, it missed measured formation enthalpies by 0.05 eV per atom and volumes by 1.5% on average. Its competing phases and elements may have used any of our builds. Put on one zero, their energies agreed within 0.13 meV per atom in nine of ten, but about one magnetic run in fifty ended in another state."}, "notes": ["A learned potential took the relaxation's first steps, and DFT finished it. No distortion of lower symmetry was looked for, except any that an order of spins or orbitals brings, so the crystal may be unstable against one.", "The values with spin–orbit coupling rest on a further run, with no atom moved. All the others leave it out.", "The hull is built from a list of measured and predicted phases of these elements, in the same method. Most of those were relaxed by a learned potential and then loosely by DFT, which in a few left the potential's cell as it was.", "In our tests the cohesive energies of 22 transition metals missed by 0.4 eV per atom on average, and a compound carries its elements' errors in proportion.", "The states at the Fermi level are averaged over about 0.1 eV.", "A label such as Hf1 counts that element's sites, in the structure's order.", "The formation energy is relative to hcp Hf, fcc Pd (ferromagnetic in r²SCAN, unlike the real metal; the moments lower that metal by about 10 meV per Pd atom) and fcc Pt.", "Our list of phases has no other structure of this formula, so none was compared."], "structure": {"cell": {"a": 5.379, "b": 4.389, "c": 9.466, "beta": 95.41}, "sites": [["Hf", "2e", 0.1008, 0.25, 0.2832], ["Hf", "2e", 0.236, 0.25, 0.9541], ["Hf", "2e", 0.3769, 0.25, 0.6186], ["Pd", "2e", 0.5996, 0.25, 0.1997], ["Pd", "2e", 0.8484, 0.25, 0.5282], ["Pt", "2e", 0.7349, 0.25, 0.8615]], "relaxed_in": "r²SCAN", "before_relaxation": {"source": "a guess, made by putting other elements into another crystal's structure, and relaxing or resizing it with learned potentials", "space_group": "P2_1/m", "cell": {"a": 5.345, "b": 4.432, "c": 9.439, "beta": 95.98}, "sites": [["Hf", "2e", 0.1021, 0.25, 0.2837], ["Hf", "2e", 0.2316, 0.25, 0.9535], ["Hf", "2e", 0.3815, 0.25, 0.6182], ["Pd", "2e", 0.6022, 0.25, 0.1976], ["Pd", "2e", 0.8466, 0.25, 0.5247], ["Pt", "2e", 0.732, 0.25, 0.8626]]}}, "values": {"formation_energy_eV_per_atom": -0.861, "energy_above_hull_meV_per_atom": 5, "cohesive_energy_eV_per_atom": 6.36, "band_gap_eV": 0.0, "states_at_fermi_level_per_eV_per_atom": 0.62, "unenhanced_sommerfeld_coefficient_mJ_per_K2_per_mol_of_atoms": 1.46, "density_g_per_cm3": 14.08, "volume_Å3_per_atom": 18.54, "magnetic_order": "none", "formation_energy_with_spin_orbit_eV_per_atom": -0.865, "band_gap_with_spin_orbit_eV": 0.0, "states_at_fermi_level_with_spin_orbit_per_eV_per_atom": 0.6, "dimensions_of_bonding": 3, "is_polar": false, "nearest_neighbours_Å": {"Hf–Pd": 2.74, "Hf–Pt": 2.75}, "neighbours": {"Hf1": "5 Pd at 2.74 to 2.87 Å, 2 Pt at 2.78 Å and 8 Hf at 3.26 to 3.62 Å", "Hf2": "4 Pt (1 at 2.75, 2 at 2.80 and 1 at 2.90 Å), 3 Pd (2 at 2.82 and 1 at 2.89 Å) and 8 Hf at 3.26 to 3.63 Å", "Hf3": "6 Pd at 2.75 to 2.89 Å, 1 Pt at 2.86 Å and 8 Hf at 3.33 to 3.62 Å", "Pd1": "7 Hf at 2.74 to 2.89 Å, 3 Pt (2 at 2.86 and 1 at 3.35 Å) and 1 Pd at 3.27 Å", "Pd2": "7 Hf at 2.75 to 2.89 Å, 3 Pd (2 at 2.82 and 1 at 3.27 Å) and 1 Pt at 3.27 Å", "Pt": "7 Hf at 2.75 to 2.90 Å and 4 Pd (2 at 2.86, 1 at 3.27 and 1 at 3.35 Å)"}, "lowest_mixture_of_other_formulas": [{"formula": "HfPd", "space_group": "Cmcm", "share_of_atoms": 0.556, "formation_energy_eV_per_atom": -0.684, "structure_is_from": "the Materials Project"}, {"formula": "Hf4PdPt3", "space_group": "Pm", "share_of_atoms": 0.444, "formation_energy_eV_per_atom": -1.094, "structure_is_by_analogy": true}], "energy_above_that_mixture_meV_per_atom": 5}, "notes_on_the_results": {"notes": ["The relaxed crystal is itself among the listed phases, one built by analogy with a form of Dy₃NiPd₂.", "No lower state came from starting with parallel or opposed spins."]}, "run_times": {"relaxation_and_ground_state": ["The learned potential PET-MAD, first guess at the structure, which DFT may not use (12 atoms): 11 s on 4 vCPUs (AMD EPYC).", "r²SCAN single point, 2 runs (12 atoms): 12 s (150 k-points, light settings) and 19 s (50 k-points, spin-polarised) on 4 vCPUs (AMD EPYC).", "r²SCAN single point, 11 runs (12 atoms): from 12 s to 31 s (both of those: 150 k-points, spin-polarised, light settings) on 16 vCPUs, summing to 3.3 min.", "r²SCAN relaxation (12 atoms, 180 k-points, 7 steps): 21 s on 16 vCPUs (AMD EPYC).", "r²SCAN single point with band energies (12 atoms, 216 k-points, bands at 289 k-points): 30 s on 16 vCPUs (AMD EPYC).", "r²SCAN single point with density of states (12 atoms, 105 k-points, 840-point k-mesh for the density of states): 21 s on 16 vCPUs (AMD EPYC).", "r²SCAN+SOC single point with density of states (12 atoms, 105 k-points, 840-point k-mesh for the density of states): 1.7 min on 16 vCPUs (Intel Xeon).", "Together these used 1.7 vCPU-hours."]}}